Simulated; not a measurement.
{"formula": "C15H13ClN2O", "space_group": "P2_1", "property": "band gap", "method": {"name": "HSE06, without phonons or spin–orbit coupling, but for the values that name the coupling", "program": "dft", "known_error": "In our tests on crystals of molecules or rare-gas atoms, HSE06's gap was 2 to 4.6 eV narrower than our G₀W₀'s and 3.8 narrower than one measured band gap, though 0.3 above one edge of absorption."}, "notes": ["Coordinates of k are in the reciprocal axes of the conventional cell."], "values": {"band_gap_eV": 4.22, "gap_type": "indirect", "valence_top_at": "zone-boundary point k = (0, 0, 0.5)", "conduction_bottom_at": "zone-boundary point k = (0.5, 0, −0.5)", "least_direct_gap_eV": 4.29, "least_direct_gap_at": "zone-boundary point k = (0.5, 0, −0.5)", "band_gap_with_spin_orbit_eV": 4.22}, "structure": {"cell": {"a": 6.511, "b": 7.818, "c": 12.74, "beta": 100.1}, "sites": [["C", "2a", 0.0347, 0.0079, 0.1542], ["C", "2a", 0.097, 0.9097, 0.2446], ["C", "2a", 0.1742, 0.0351, 0.0848], ["C", "2a", 0.179, 0.5, 0.5407], ["C", "2a", 0.2804, 0.7792, 0.6973], ["C", "2a", 0.2976, 0.8393, 0.2657], ["C", "2a", 0.3006, 0.3654, 0.2468], ["C", "2a", 0.3493, 0.8734, 0.7894], ["C", "2a", 0.3508, 0.6289, 0.5295], ["C", "2a", 0.3662, 0.7372, 0.3613], ["C", "2a", 0.3729, 0.9643, 0.1031], ["C", "2a", 0.3694, 0.2709, 0.3386], ["C", "2a", 0.4207, 0.7268, 0.6326], ["C", "2a", 0.4334, 0.8653, 0.1935], ["C", "2a", 0.4412, 0.4168, 0.1825], ["H", "2a", -0.0104, 0.8848, 0.2989], ["H", "2a", 0.0547, 0.1545, 0.5394], ["H", "2a", 0.1203, 0.5631, 0.8629], ["H", "2a", 0.1288, 0.9551, 0.4896], ["H", "2a", 0.1167, 0.7455, 0.6759], ["H", "2a", 0.1372, 0.3994, 0.2251], ["H", "2a", 0.2393, 0.9133, 0.8395], ["H", "2a", 0.2599, 0.2298, 0.3887], ["H", "2a", 0.3863, 0.4913, 0.1113], ["H", "2a", 0.4116, 0.31, 0.7901], ["H", "2a", 0.4781, 0.9871, 0.0475], ["H", "2a", 0.4828, 0.5514, 0.5134], ["H", "2a", 0.497, 0.6504, 0.359], ["O", "2a", 0.2262, 0.363, 0.5874], ["N", "2a", 0.017, 0.0422, 0.5002], ["N", "2a", 0.2782, 0.747, 0.4431], ["Cl", "2a", 0.0966, 0.1611, 0.9729]], "relaxed_in": "r²SCAN+rVV10", "starting_structure": "a measured one from the Crystallography Open Database"}, "ground_state": {"method": "r²SCAN+rVV10", "program": "dft", "energy_above_hull_meV_per_atom": 229, "band_gap_eV": 3.37, "magnetic_order": "none"}, "notes_on_the_results": {"notes": ["Spin–orbit coupling doesn't change the gap in r²SCAN on this structure, and so is taken not to change HSE06's.", "The remaining notes are on the crystal's structure and ground state.", "Its volume ends 7% smaller than in the measured structure from which it began. The calculation leaves out thermal and zero-point expansion."]}, "run_times": {"this_property": ["HSE06 single point with band energies (64 atoms, 12 k-points, bands at 8 k-points): 38 s on 16 vCPUs (AMD EPYC).", "r²SCAN single point, 2 runs (64 atoms): 7 s (16 k-points) and 36 s (75 k-points) on 16 vCPUs.", "r²SCAN single point with band energies, 3 runs (64 atoms, 16 k-points): from 22 s (bands at 70 k-points) to 54 s (bands at 48 k-points) on 16 vCPUs, summing to 1.8 min.", "r²SCAN+SOC single point with band energies (64 atoms, 16 k-points, with a search for the band edges over many further k-points): 2.2 min on 16 vCPUs (AMD EPYC).", "Together these used 86 vCPU-minutes.", "Of these, the runs added for a study of the band edges with spin–orbit coupling (methods run: r²SCAN, r²SCAN+SOC) used 76 vCPU-minutes.", "A calculation may also rest on runs that weren't added for it."]}}